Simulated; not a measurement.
{"material": "amorphous SiO₂/largely crystalline HfO₂ with an oxide layer of 75% Sc and 25% Gd", "family": "dipole layers between amorphous silica and largely crystalline hafnia", "design": {"dopant": "Sc", "codopant": "Gd", "share": 25}, "added_cations_1e14_per_cm2": {"Gd": 1.81, "Sc": 5.44}, "method": "Learned potentials made this structure. NEP89 quenched the two films, and PET-MAD relaxed them, and then, with every mass set to 25 u, melted the middle of the stack at 5000 K, held it at 3200 K for 4.5 ps, cooled it to 1400 K in 9 ps and then to 100 K, and relaxed it. r²SCAN in VASP at 420 eV (PAW, Γ point, dipole correction) then relaxed it for up to 12 steps, towards 0.12 eV/Å. Atoms tagged 0 stayed where the potentials put them, and those tagged 2 moved as one body. A threshold shift is the vacuum step of a blank, which is the same stack with a layer of HfO₂, less this stack's. The learned potential is poor for open 4f shells, so it melted Y in place of Gd, and only the DFT relaxation tells the two apart. There Gd is trivalent, with its 4f electrons held in the core, so their levels are left out of the gap. Our DFT code has no PAW file of Eu, Gd or Yb with 4f in the core, so VASP calculated these cells. The undoped ones are our DFT code's.", "check_against_measurements": "This method missed its check: for six elements, differences between mean shifts were 0.32 V off, where 0.25 was allowed and predicting no change gives 0.44. That supports a large change's direction, and not its size. The other quantities are unchecked. Measured with Gd alone, in other stacks: about −0.35 V from a cap of unknown dose, though +0.11 V without the gate's silicon overlayer (Caraveo-Frescas et al., Applied Physics Letters, 2012). Measured with Sc alone, in other stacks: −0.05 V for a whole film of its oxide, with fixed charge taken out (Adachi et al., ECS Transactions 11(4), 157, 2007).", "limits": "There is no silicon channel, gate metal or fixed charge, and the layer was put at the interface by hand. The potentials have no explicit long-range electrostatics. PET-MAD's energies favour large dipoles more than r²SCAN's do, so it probably exaggerates differences between layers. The slab's free faces can set its gap. The melt's height is fixed by an assumed volume for each oxide, which the added thickness mostly repeats.", "note": "This is one small glass. Its step scatters from glass to glass by 0.6 to 1.2 V, depending on the layer, so only the mean of many is a prediction. A state's shares are of its weight inside VASP's PAW spheres, and another division would give other shares.", "zero_of_the_shifts": "The blank only adds HfO₂ to HfO₂, which should shift nothing, yet its vacuum step lies 0.26 ± 0.05 V from that of the stack with no layer, for an unknown cause. So the zero of these shifts is unsure by about that much, and those from the blank were mostly more negative than the measured ones.", "threshold_shift_of_all_cells_V": {"mean": -0.302, "standard_error": 0.073, "cells": 128, "mean_from_the_stack_with_no_layer": -0.037}, "r2SCAN": {"vacuum_step_hafnia_less_silica_eV": -0.35, "slab_gap_eV": 4.081, "highest_filled_state_shares": {"O": 0.94, "Si": 0.0, "Hf": 0.06, "Gd": 0.0, "Sc": 0.0}, "lowest_empty_state_shares": {"O": 0.12, "Si": 0.0, "Hf": 0.64, "Gd": 0.13, "Sc": 0.1}, "threshold_shift_V": -0.197, "largest_force_left_eV_per_angstrom": 0.113, "dopants": {"Gd": {"effective_coordination_number": 5.93, "oxygen_bond_angstrom": 2.311, "share_of_its_oxygens_on_Si": 0.42, "share_of_its_oxygens_on_Hf": 0.58}, "Sc": {"effective_coordination_number": 4.99, "oxygen_bond_angstrom": 2.084, "share_of_its_oxygens_on_Si": 0.48, "share_of_its_oxygens_on_Hf": 0.64}}, "Si_O_Si_bridges": 41, "oxygens_on_one_Si": 14, "O_O_bonds": 0}, "structure_from_the_learned_potentials": {"cell_angstrom": [10.5, 10.5, 29.0], "elements": "O O Si Si O O O O O Si O O O Si Si Si O O Si O Si O O Si O Si O Si O O O O O O O Si Si O Si O Si Si Si O O O Si Si O Si O O O O Si O O Si O O O O O O Si O O O O O Si O Hf O O O O Hf Hf Hf O O O O O Hf O Hf O Hf O O O O Hf Hf O O Hf O O O Hf Hf Hf O O O O Hf O O Hf O O Hf Hf O O O O O O O O Hf O Hf O O O O Hf O O O Hf Hf O Hf O O Hf O O Gd O Sc O O O Sc O O O O O Sc Sc O O Sc Sc Gd", "tags": "01011100010100111110101100111011011000000010000101000001101110110101001122121222111121212111222212121112122211222112112212211112111212212221121211111111111111111111", "positions_angstrom": [[4.548, 9.423, 6.309], [9.837, 3.461, 9.38], [1.286, 8.733, 8.918], [0.624, 2.556, 9.781], [3.759, 9.525, 17.299], [4.106, 3.0, 10.806], [8.358, 1.677, 8.479], [8.595, 7.397, 7.772], [8.01, 4.345, 7.584], [4.413, 6.636, 10.262], [7.079, 8.586, 5.819], [0.577, 1.54, 11.022], [4.397, 6.359, 8.696], [4.321, 5.8, 7.199], [4.725, 9.683, 11.445], [2.382, 9.183, 13.358], [8.732, 8.21, 10.399], [7.416, 6.55, 12.388], [8.746, 6.963, 11.509], [0.946, 1.65, 8.461], [9.366, 7.208, 9.215], [2.76, 8.645, 8.23], [6.014, 1.522, 9.726], [2.676, 2.402, 15.296], [8.089, 6.135, 5.593], [7.242, 4.876, 6.24], [6.172, 10.134, 11.976], [4.401, 1.731, 9.773], [3.962, 0.333, 10.492], [6.336, 0.711, 5.337], [4.547, 8.198, 10.712], [3.101, 5.801, 10.757], [6.229, 2.314, 7.377], [5.126, 6.23, 13.441], [2.942, 4.195, 12.684], [0.662, 1.818, 6.85], [0.393, 9.435, 6.243], [3.767, 2.085, 8.311], [6.037, 2.273, 5.779], [2.039, 2.406, 6.274], [8.977, 3.139, 8.048], [6.831, 1.205, 8.377], [0.332, 10.482, 11.458], [0.237, 0.528, 5.944], [6.647, 10.227, 7.756], [4.456, 2.57, 5.638], [3.451, 2.866, 6.894], [9.331, 7.69, 14.232], [1.895, 8.942, 5.802], [2.924, 4.207, 11.075], [9.952, 2.892, 6.765], [6.951, 3.549, 5.267], [3.434, 4.455, 7.176], [9.718, 8.455, 5.65], [8.378, 7.651, 6.185], [2.252, 4.906, 17.535], [1.235, 8.828, 17.752], [3.227, 8.516, 6.657], [3.12, 1.508, 16.586], [1.721, 3.681, 10.169], [2.475, 9.491, 14.978], [3.613, 6.975, 6.329], [6.365, 4.008, 12.732], [5.639, 5.741, 10.813], [6.135, 9.835, 6.259], [9.088, 5.922, 10.261], [0.512, 7.299, 9.095], [9.802, 7.197, 12.728], [0.296, 9.447, 7.856], [5.799, 5.492, 6.633], [6.126, 5.518, 12.332], [1.069, 9.547, 10.301], [1.447, 0.085, 22.203], [5.282, 8.839, 21.724], [6.581, 7.172, 20.196], [0.078, 0.088, 23.676], [1.41, 6.888, 19.991], [9.284, 1.834, 23.303], [1.446, 7.085, 22.202], [9.284, 8.833, 23.306], [4.35, 4.064, 19.036], [10.468, 8.367, 15.112], [6.603, 0.144, 20.092], [3.146, 1.445, 14.088], [5.327, 7.088, 23.682], [5.912, 5.339, 19.657], [8.139, 0.084, 23.731], [2.608, 5.181, 19.418], [2.559, 1.835, 21.919], [9.574, 5.315, 19.609], [1.416, 3.849, 20.073], [3.625, 3.761, 15.113], [0.079, 7.088, 23.676], [8.139, 3.585, 23.73], [4.031, 8.833, 23.307], [6.695, 7.085, 22.208], [9.296, 10.439, 11.922], [0.032, 5.34, 21.719], [9.891, 1.529, 19.3], [7.807, 1.835, 21.92], [3.553, 6.858, 15.904], [1.219, 0.004, 19.956], [7.046, 1.931, 16.256], [1.446, 3.585, 22.202], [5.055, 8.005, 17.147], [8.138, 7.084, 23.733], [5.327, 0.087, 23.68], [7.808, 5.336, 21.919], [9.233, 10.055, 19.408], [5.474, 1.764, 19.525], [7.809, 8.834, 21.92], [5.327, 3.587, 23.682], [4.031, 5.334, 23.308], [8.628, 1.584, 17.605], [0.702, 1.457, 17.792], [4.032, 1.834, 23.309], [8.052, 5.247, 16.635], [9.231, 3.711, 16.019], [0.032, 8.839, 21.719], [5.281, 5.34, 21.725], [8.48, 1.106, 14.881], [0.078, 3.586, 23.674], [2.886, 3.586, 23.73], [4.527, 6.483, 18.524], [6.746, 8.716, 17.836], [7.552, 8.877, 19.56], [6.533, 3.462, 20.147], [6.696, 0.084, 22.208], [9.174, 7.459, 19.648], [7.659, 5.359, 18.631], [1.265, 6.005, 15.154], [2.887, 0.084, 23.731], [1.712, 7.9, 15.98], [0.032, 1.84, 21.717], [2.56, 8.835, 21.916], [3.649, 1.116, 19.428], [9.283, 5.335, 23.304], [6.695, 3.585, 22.208], [5.28, 1.84, 21.724], [2.419, 0.332, 18.199], [9.314, 3.39, 19.65], [2.886, 7.084, 23.729], [0.302, 8.655, 19.559], [2.559, 5.335, 21.918], [6.204, 6.394, 16.269], [4.738, 2.688, 13.211], [5.786, 1.356, 14.706], [0.661, 4.62, 16.341], [1.2, 10.08, 12.766], [8.063, 8.72, 13.982], [3.832, 9.642, 12.804], [7.822, 0.032, 13.179], [2.283, 7.586, 13.29], [1.13, 2.82, 15.36], [8.51, 6.514, 15.052], [5.787, 1.341, 17.599], [9.991, 5.606, 17.676], [4.284, 0.07, 15.408], [9.953, 1.787, 16.063], [5.467, 8.885, 15.3], [6.541, 3.85, 16.425], [6.499, 7.411, 14.512], [2.986, 5.896, 13.962], [4.472, 4.865, 16.801]]}, "structure_after_r2SCAN": {"cell_angstrom": [10.5, 10.5, 29.0], "elements": "O O Si Si O O O O O Si O O O Si Si Si O O Si O Si O O Si O Si O Si O O O O O O O Si Si O Si O Si Si Si O O O Si Si O Si O O O O Si O O Si O O O O O O Si O O O O O Si O Hf O O O O Hf Hf Hf O O O O O Hf O Hf O Hf O O O O Hf Hf O O Hf O O O Hf Hf Hf O O O O Hf O O Hf O O Hf Hf O O O O O O O O Hf O Hf O O O O Hf O O O Hf Hf O Hf O O Hf O O Gd O Sc O O O Sc O O O O O Sc Sc O O Sc Sc Gd", "tags": "01011100010100111110101100111011011000000010000101000001101110110101001122121222111121212111222212121112122211222112112212211112111212212221121211111111111111111111", "positions_angstrom": [[4.548, 9.423, 6.309], [9.836, 3.424, 9.392], [1.286, 8.733, 8.918], [0.642, 2.546, 9.792], [3.931, 9.206, 17.3], [4.104, 2.91, 10.778], [8.358, 1.677, 8.479], [8.595, 7.397, 7.772], [8.01, 4.345, 7.584], [4.537, 6.542, 10.262], [7.079, 8.586, 5.819], [0.66, 1.527, 11.034], [4.397, 6.359, 8.696], [4.321, 5.8, 7.199], [4.806, 9.596, 11.362], [2.501, 9.146, 13.373], [8.732, 8.112, 10.431], [7.524, 6.319, 12.361], [8.82, 6.812, 11.482], [0.946, 1.65, 8.461], [9.372, 7.175, 9.204], [2.76, 8.645, 8.23], [6.02, 1.526, 9.719], [2.809, 2.085, 15.223], [8.089, 6.135, 5.593], [7.242, 4.876, 6.24], [6.226, 10.136, 11.868], [4.403, 1.667, 9.743], [4.004, 0.236, 10.414], [6.336, 0.711, 5.337], [4.702, 8.104, 10.653], [3.26, 5.711, 10.867], [6.229, 2.314, 7.377], [5.201, 6.033, 13.304], [2.899, 3.997, 12.676], [0.662, 1.818, 6.85], [0.393, 9.435, 6.243], [3.767, 2.085, 8.311], [6.037, 2.273, 5.779], [2.039, 2.406, 6.274], [8.977, 3.139, 8.048], [6.831, 1.205, 8.377], [0.42, 10.462, 11.489], [0.237, 0.528, 5.944], [6.647, 10.227, 7.756], [4.456, 2.57, 5.638], [3.451, 2.866, 6.894], [9.433, 7.486, 14.179], [1.895, 8.942, 5.802], [2.946, 4.109, 11.086], [9.952, 2.892, 6.765], [6.951, 3.549, 5.267], [3.434, 4.455, 7.176], [9.718, 8.455, 5.65], [8.378, 7.651, 6.185], [2.334, 4.559, 17.352], [1.381, 8.47, 17.608], [3.227, 8.516, 6.657], [3.213, 1.242, 16.559], [1.745, 3.693, 10.114], [2.634, 9.354, 15.002], [3.613, 6.975, 6.329], [6.431, 3.799, 12.603], [5.793, 5.619, 10.69], [6.135, 9.835, 6.259], [9.139, 5.837, 10.178], [0.512, 7.299, 9.095], [9.911, 7.007, 12.667], [0.296, 9.447, 7.856], [5.799, 5.492, 6.633], [6.222, 5.316, 12.223], [1.118, 9.539, 10.3], [1.547, -0.359, 21.991], [5.382, 8.395, 21.512], [6.705, 6.74, 20.001], [0.179, -0.356, 23.464], [1.491, 6.459, 19.802], [9.384, 1.39, 23.091], [1.546, 6.641, 21.99], [9.384, 8.389, 23.094], [4.454, 3.688, 18.822], [10.566, 8.179, 15.05], [6.712, -0.287, 19.884], [3.331, 1.108, 14.058], [5.427, 6.644, 23.47], [6.01, 4.917, 19.476], [8.239, -0.36, 23.52], [2.712, 4.765, 19.231], [2.659, 1.391, 21.708], [9.663, 4.93, 19.437], [1.572, 3.39, 19.879], [3.785, 3.398, 14.968], [0.18, 6.644, 23.465], [8.239, 3.141, 23.518], [4.131, 8.389, 23.095], [6.796, 6.641, 21.996], [9.386, 10.373, 11.927], [0.132, 4.896, 21.507], [9.99, 1.143, 19.202], [7.907, 1.391, 21.708], [3.663, 6.6, 15.788], [1.36, -0.431, 19.813], [7.24, 1.624, 16.142], [1.547, 3.141, 21.99], [5.143, 7.648, 17.077], [8.238, 6.64, 23.521], [5.427, -0.357, 23.469], [7.908, 4.892, 21.707], [9.359, 9.653, 19.255], [5.611, 1.316, 19.316], [7.91, 8.39, 21.708], [5.428, 3.143, 23.47], [4.131, 4.89, 23.096], [8.725, 1.253, 17.526], [0.796, 1.073, 17.711], [4.132, 1.39, 23.097], [8.156, 4.925, 16.499], [9.315, 3.37, 15.878], [0.132, 8.395, 21.508], [5.381, 4.896, 21.513], [8.661, 0.788, 14.832], [0.179, 3.142, 23.463], [2.986, 3.142, 23.518], [4.615, 6.12, 18.413], [6.896, 8.287, 17.674], [7.694, 8.444, 19.388], [6.614, 3.022, 19.936], [6.796, -0.36, 21.997], [9.292, 7.059, 19.448], [7.766, 4.946, 18.475], [1.37, 5.775, 14.985], [2.987, -0.36, 23.519], [1.841, 7.663, 15.799], [0.132, 1.396, 21.506], [2.66, 8.391, 21.704], [3.779, 0.762, 19.296], [9.383, 4.891, 23.092], [6.795, 3.141, 21.996], [5.38, 1.396, 21.512], [2.527, -0.02, 18.102], [9.437, 3.013, 19.517], [2.986, 6.64, 23.518], [0.419, 8.251, 19.377], [2.659, 4.891, 21.706], [6.311, 6.058, 16.14], [4.879, 2.348, 13.091], [6.056, 1.032, 14.52], [0.752, 4.348, 16.134], [1.317, 10.048, 12.776], [8.146, 8.491, 13.895], [3.921, 9.478, 12.698], [7.868, -0.134, 13.177], [2.332, 7.535, 13.351], [1.263, 2.511, 15.253], [8.654, 6.279, 14.99], [5.863, 0.891, 17.317], [10.072, 5.243, 17.511], [4.554, -0.141, 15.524], [10.123, 1.459, 16.0], [5.562, 8.597, 15.254], [6.67, 3.511, 16.311], [6.611, 7.155, 14.444], [3.076, 5.761, 13.8], [4.596, 4.527, 16.63]]}, "run_times": ["melt and quench of 2 cells with the learned potential PET-MAD, 64 runs (164 atoms): 2,049 to 6,253 s each on 4 vCPUs (AMD EPYC, Intel Xeon).", "r²SCAN relaxation in VASP, 128 runs (164 atoms): 1,185 to 4,456 s each on 16 vCPUs (AMD EPYC, Intel Xeon).", "HSE06 single point in VASP, 4 runs (164 atoms): 1,251 to 1,996 s each on 16 vCPUs (AMD EPYC, Intel Xeon)."]}